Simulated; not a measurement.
{"formula": "SrAgP", "space_group": "P6_3/mmc", "property": "core-level shift in X-ray photoemission", "of": {"line": "P 2p", "reference": "CoP, in space group 62"}, "method": {"name": "r²SCAN without spin–orbit coupling, with a core electron taken out of one atom in a supercell of 108 atoms, and the valence electrons relaxed (ΔSCF). Our own script subtracts the reference crystal's result", "program": "VASP 6.6.1, with our DFT code and pydefect 0.10.1 for a charged supercell's images", "known_error": "In our tests on 31 lines of mostly covalent crystals with a gap and no oxygen or halogen, it missed the measured shifts by 0.3 eV on average, usually too high, and by about 0.9 in diamond, AlN and ZnS, while in ionic oxides most shifts were about 1 eV too high."}, "notes": ["The hole leaves the supercell charged. The screening part includes a correction of +0.13 eV for its periodic images, with the electrons' permittivity of 8.0 to 12.5 that our DFT code gives in r²SCAN.", "Counted from the valence band's top, as the known error's measurements of such crystals are too, a shift tells as much of that top as of the atom's charge. Counted from the Fermi level, as most spectra are, the line would lie higher by up to that top's real distance from the conduction band. The top is r²SCAN's, whose error differs between kinds of state, so a small shift between two crystals with unlike tops may be the functional's.", "A positive shift is a higher binding energy than the reference's. The initial-state part is from the level's depth in the ground state, and the screening part is positive where the hole is screened less well than in the reference. Satellites, vibrations and surfaces are left out.", "The level's depth is from the crystal's own cell, and the screening part from two runs of the supercell with the same settings, with the hole and without. There the hole's atom is a species of its own, and the others may have softer PAW files.", "The reference was calculated at its measured structure."], "values": {"binding_energy_from_the_valence_band_top_eV": 128.31, "binding_energy_shift_eV": -1.19, "initial_state_part_eV": -1.49, "screening_part_eV": 0.29, "counted_from": "the valence band's top", "reference_counted_from": "the Fermi level"}, "structure": {"cell": {"a": 4.407, "c": 8.318}, "sites": [["Sr", "2a", 0, 0, 0], ["Ag", "2c", "1/3", "2/3", 0.25], ["P", "2d", "1/3", "2/3", 0.75]], "relaxed_in": "r²SCAN", "starting_structure": "a measured one from the Crystallography Open Database"}, "ground_state": {"method": "r²SCAN", "program": "our DFT code", "energy_above_hull_meV_per_atom": 0, "magnetic_order": "none"}, "notes_on_the_results": {"notes": ["The remaining notes are on the crystal's structure and ground state.", "At its size, the gap in r²SCAN is typically 20 to 40% too narrow, by our tests, and can be under half the real one."]}, "run_times": {"this_property": ["Our DFT code, r²SCAN DFPT permittivity and Born charges with their ground state (6 atoms, 320 k-points, 600-point non-uniform k-mesh for the field's response in a reduced basis): 1.7 min on 16 vCPUs (AMD EPYC).", "pydefect, image-charge correction: 2 s on 4 vCPUs (AMD EPYC).", "Its runs, timed or not, include those on its reference."]}}